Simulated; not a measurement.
{"formula": "Ba3Te2O9", "space_group": "P6_3/mmc", "property": "point defect", "of": {"defect": "interstitial H"}, "method": {"name": "DD-RSH-CAM supercell at one k-point, with the atoms held where r²SCAN left them after a search in PBEsol, and corrected for its size", "program": "VASP 6.6.1, with our DFT code for the band gap and the permittivities, and pydefect 0.10.1 for the correction", "known_error": "This sort of defect wasn't checked systematically, but donors' levels deeper than 0.1 eV were 0.4 eV from measured ones on average, and anion vacancies' 0.2 eV."}, "notes": ["Charges from +1 to −1 were calculated, in a supercell of 84 atoms whose images lie 10.2 Å apart. There, at one mean-value k-point, away from Γ, VASP relaxed twelve defect structures with PBEsol, and then, with r²SCAN, the best at each charge that the defect held. A relaxation stops, often at its first step in the second functional, once it is predicted to gain under 4 meV more in the first or 8 meV in the second, and that gain is counted. One that runs out of steps may have up to 50 meV left. The size correction (after Kumagai and Oba) uses a static permittivity of 15.2 to 17.3 by axis.", "VASP then ran DD-RSH-CAM on four of the defect's structures and on the perfect cell, with the atoms held. Those are the states that were stable in r²SCAN or might become so, and the hybrid hasn't tested any other charge. The valence-band top is the perfect cell's highest level, moved by r²SCAN's step from its k-point to the true top, and the gap of 6.3 eV is DD-RSH-CAM's by our DFT code. These values leave out spin–orbit coupling, which hardly changes the ground state's gap. DD-RSH-CAM's share of exact exchange falls from 100% at short range to 28% at long range, which is the inverse of the crystal's electronic permittivity, and is half way between at 0.3 Å.", "Only its likeliest places were calculated, so a lower one may have been missed. Only the nearest neighbours are listed, so longer bonds may be left out.", "In our tests on nine oxides of Zn, Cd or main-group metals, DD-RSH-CAM's gap was always wider than the measured one, by 0.7 eV on average. So this gap may be too wide, and levels may lie nearer one edge or both than is given.", "The remaining notes are on the crystal's structure and ground state.", "The gap in r²SCAN is typically 20 to 30% too narrow, by our tests."], "caution": "Some of these results are doubtful; see the notes after them.", "values": {"host_band_gap_eV": 6.31, "stable_charges": [1, -1], "transition_levels": [{"charges": "+1/-1", "above_valence_band_eV": 4.56, "below_conduction_band_eV": 1.75}]}, "structure": {"cell": {"a": 5.88, "c": 14.359}, "sites": [["Ba", "2c", "1/3", "2/3", 0.25], ["Ba", "4f", "1/3", "2/3", 0.5608], ["Te", "4e", 0, 0, 0.1495], ["O", "6h", 0.8572, 0.7144, 0.25], ["O", "12k", 0.1634, 0.3268, 0.0911]], "relaxed_in": "r²SCAN", "starting_structure": "a measured one from the Crystallography Open Database"}, "ground_state": {"method": "r²SCAN", "program": "our DFT code", "energy_above_hull_meV_per_atom": 0, "magnetic_order": "none"}, "notes_on_the_results": {"notes": ["As the Fermi level rises through the gap, the defect's charge goes from +1 to −1. (+1/−1) lies 4.56 eV above the valence-band top and 1.75 eV below the conduction-band bottom. It takes more than one electron at once (negative U), and there the charge 0 lies 0.51 eV higher.", "Counting from the valence-band top, the study from r²SCAN's energies, in HSE06's gap of 4.5 eV, has (+1/−1) at 3.25 eV. That puts (+1/−1) 1.24 eV below HSE06's conduction-band bottom.", "At a charge of +1, it has 1 O at 1.00 Å. At a charge of −1, it has 1 O at 1.03 Å.", "At a charge of −1, DD-RSH-CAM leaves a force of 1.1 eV/Å, net of any in the perfect cell, on an atom, so that state might gain up to some tenths of an eV by relaxing.", "Not every starting structure settled in the search for a distortion that traps an electron at a charge of +1, so a lower state at a charge of 0 may have been missed. In r²SCAN the lowest state at a charge of −1 came from the proton's own structure, and lies 0.39 eV below the best from the other starting structures. From +1 to that state the H stays bonded to O, and one Te–O bond lengthens from 2.09 to 2.74 Å."]}, "run_times": {"this_property": ["Our DFT code, r²SCAN DFPT permittivity and Born charges with their ground state (28 atoms, 32 k-points, further k-points of its own for the field's response): 25 s on 16 vCPUs (AMD EPYC).", "Our DFT code, RPA@r²SCAN dielectric matrix at one q-point with its ground state (28 atoms, 4 k-points, 1,793 empty bands, 150 eV screening cutoff): 84 s on 16 vCPUs (AMD EPYC).", "Our DFT code, DD-RSH-CAM single point (28 atoms, 32 k-points): 99 s on 16 vCPUs (AMD EPYC).", "Our DFT code, DD-RSH-CAM's screened stand-in single point with band energies (28 atoms, 32 k-points, bands at 1 k-point): 2.0 min on 16 vCPUs (AMD EPYC).", "Our DFT code, HSE06 single point with band energies (28 atoms, 32 k-points, bands at 1 k-point): 1.8 min on 16 vCPUs (AMD EPYC).", "Our DFT code, r²SCAN single point with band energies (28 atoms, 50 k-points, bands at 4 k-points): 19 s on 4 vCPUs (AMD EPYC).", "Our DFT code, r²SCAN DFPT Γ-point phonons, permittivity and Born charges with their ground state (28 atoms, 32 k-points, further k-points of its own for the field's response): 91 s on 16 vCPUs (AMD EPYC).", "pydefect, finite-size charge corrections, 21 runs: 2 to 4 s each on 4 vCPUs, summing to 56 s.", "Its runs, timed or not, include those on the perfect crystal, and the semilocal search for the defect's structures."]}}